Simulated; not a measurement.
{"formula": "RbGdZnS3", "space_group": "Cmcm", "property": "band gap", "method": {"name": "HSE06, without phonons or spin–orbit coupling", "program": "dft", "known_error": "In our tests on 150 semiconductors to which it gave 1 to 4 eV, HSE06 missed the measured gap by 0.3 eV on average, and was up to about 1 eV too narrow in ionic ones."}, "notes": ["Whether the gap is direct is judged in the zone of the magnetic cell, which is twice as large as the crystal's primitive cell and folds its bands.", "HSE06 with spin–orbit coupling isn't set up here for magnets.", "The remaining notes are on the crystal's structure and ground state.", "r²SCAN+rVV10 can choose the wrong magnetic order, or give one to a crystal that really has none."], "values": {"band_gap_eV": 3.61, "gap_type": "indirect", "least_direct_gap_eV": 3.72, "band_gap_with_spin_orbit_eV": null}, "structure": {"cell": {"a": 4.007, "b": 14.465, "c": 10.604}, "sites": [["Rb", "4c", 0, 0.2593, 0.25], ["Gd", "4a", 0, 0, 0], ["Zn", "4c", 0, 0.5402, 0.25], ["S", "4c", 0, 0.9439, 0.25], ["S", "8f", 0, 0.3774, 0.5647]], "relaxed_in": "r²SCAN+rVV10", "starting_structure": "a calculated one from the Alexandria database"}, "ground_state": {"method": "r²SCAN+rVV10", "program": "dft", "energy_above_hull_meV_per_atom": 10, "band_gap_eV": 3.01, "magnetic_order": "antiferromagnetic"}, "run_times": {"this_property": ["HSE06 single point with band energies (24 atoms, 8 k-points, bands at 6 k-points, spin-polarised): 87 s on 16 vCPUs (Intel Xeon)."]}}